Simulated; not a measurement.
{"formula": "ZnSnAsP", "space_group": "I2_12_12_1", "property": "point defect", "of": {"defect": "P on As's site"}, "method": {"name": "r²SCAN supercell at one k-point, searched from several starting structures in PBEsol, corrected for its size, and set against HSE06's band edges", "program": "VASP 6.6.1, with our DFT code for the band edges and the permittivity, and pydefect 0.10.1 for the correction", "known_error": "This sort of defect wasn't checked systematically, but donors' levels deeper than 0.1 eV were 0.4 eV from measured ones on average, and anion vacancies' 0.6 eV; formation energies were 0.5 eV off for Schottky and Frenkel pairs, nearly all in halides, and a like calculation of neutral oxygen vacancies was 0.8 eV off."}, "notes": ["Charges from +2 to −2 were calculated, in a supercell of 48 atoms whose images lie 10.8 Å apart. There, at one mean-value k-point, away from Γ, VASP relaxed 16 defect structures with PBEsol, and then, with r²SCAN, the best at each charge that the defect held. A relaxation stops, often at its first step in the second functional, once it is predicted to gain under 4 meV more in the first or 8 meV in the second, and that gain is counted. One that runs out of steps may have up to 50 meV left. The size correction (after Kumagai and Oba) uses a static permittivity of 14.1 to 14.3 by axis.", "An electron that might trap itself beside it wasn't sought. Only the nearest neighbours are listed, so longer bonds may be left out."], "caution": "Some of these results are doubtful; see the notes after them.", "structure": {"cell": {"a": 5.737, "b": 5.766, "c": 11.557}, "sites": [["Zn", "4c", 0, 0.25, 0.1164], ["Sn", "4c", 0, 0.25, 0.6236], ["As", "4a", 0.779, 0, 0.25], ["P", "4b", 0.25, 0.0169, 0]], "relaxed_in": "r²SCAN", "starting_structure": "a calculated one, made by putting other elements into a structure from the Materials Project or the Crystallography Open Database and relaxing it with the learned potential PET-OMat"}, "values": {"host_band_gap_eV": 1.14, "stable_charges": [0], "transition_levels": [], "formation_energy_with_fermi_level_at_valence_band_top_eV": {"0": -0.04}, "formation_energy_with_fermi_level_in_mid_gap_eV": -0.04, "growth_for_these_energies": {"favours_the_defect": "most", "chemical_potentials_from_elements_at_0_K_eV": {"P": -0.08, "As": -0.05}, "in_equilibrium_with": ["the phases into which the crystal would decompose, in its place", "solid ZnSnAs₂ from the Materials Project", "solid ZnSnP₂ from the Materials Project"]}}, "ground_state": {"method": "r²SCAN", "program": "our DFT code", "energy_above_hull_meV_per_atom": 5, "magnetic_order": "none"}, "notes_on_the_results": {"notes": ["Aligned by the mean electrostatic potential, HSE06's valence-band top lies 0.22 eV below r²SCAN's, and its conduction-band bottom 0.17 eV above r²SCAN's, whose gap is 0.75 eV with the supercell's settings. These values leave out spin–orbit coupling, which narrows the ground state's gap by 0.06 eV. Unless it is said below, a deep level stays put while those edges move, so its depth changes by that edge's shift.", "The defect is neutral at every Fermi level, with no level in the gap.", "At a charge of 0, it has 2 Zn at 2.38 Å and 2 Sn at 2.53 Å, where As had 2 Zn at 2.46 Å and 2 Sn at 2.60 Å.", "These energies put the crystal 5 meV per atom above its competing phases of other formulas, which is within the functional's error, so it is taken as level with them, which narrows the chemical potentials' range or fixes them.", "With the Fermi level at the valence-band top, the formation energy is 3.89 eV at a charge of −2. By these runs that charge is never stable, and in a larger cell the defect may not keep it.", "When neutral it costs about nothing, so it mixes freely with the host.", "The remaining notes are on the crystal's structure and ground state.", "At its size, the gap in r²SCAN is typically 20 to 40% too narrow, by our tests, and can be under half the real one."]}, "run_times": {"this_property": ["Our DFT code, r²SCAN single point (8 atoms, 48 k-points): 7 s on 4 vCPUs (AMD EPYC).", "Our DFT code, HSE06 single point with band energies (8 atoms, 75 k-points, bands at 1 k-point): 56 s on 16 vCPUs (AMD EPYC).", "Our DFT code, r²SCAN single point with band energies (8 atoms, 5×5×5 k-mesh, bands at 4 k-points): 12 s on 4 vCPUs (AMD EPYC).", "Our DFT code, r²SCAN DFPT Γ-point phonons, permittivity and Born charges with their ground state (8 atoms, 200 k-points, further k-points of its own for the field's response): 6.9 min on 16 vCPUs (AMD EPYC).", "pydefect, finite-size charge corrections, 14 runs: 2 to 7 s each on 4 vCPUs, summing to 44 s.", "Its runs, timed or not, include those on the perfect crystal, and any on an element, but not those behind its hull of competing phases."]}}